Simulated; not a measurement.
{"formula": "LaP5", "space_group": "P2_1/m", "property": "Seebeck coefficient against doping and temperature", "of": {"carriers": "electrons"}, "method": {"name": "Boltzmann equation at a constant relaxation time, on r²SCAN's bands with spin–orbit coupling", "program": "The DFT code and BoltzTraP2 26.3.1", "known_error": "In our tests on 18 doped crystals with gaps under 1 eV in r²SCAN, it missed 76 measured coefficients by 24 μV/K in the median, and nine in ten by under 100. Our checks add no k-points between the lines that a note describes, so a value can occasionally be off by several times what they show, above all where many bands cross near an edge, as in a supercell."}, "notes": ["The undoped values hang on the gap, and the coefficient above all on the assumption that electrons and holes have the same relaxation time. At 300 K they hold only for a perfect crystal, since a real one's defects can outnumber so few carriers.", "Each mass is that of one parabolic band with as many electrons and the same conductivity or Seebeck coefficient. Those are of the electrons alone, and count the undoped crystal's own among them.", "The values without an axis are for grains of all orientations side by side. In so low a symmetry the axes are the conductivity's principal ones, which are found anew at each doping and temperature.", "While one sign of carrier conducts, the coefficient depends on how the relaxation time changes with energy, and not on its length. The second set of values has scattering in proportion to the density of states, which in doped crystals missed measurements by more, nearly always falling short, and sometimes had the wrong sign.", "The highest power factor is sought among the dopings of 10¹⁷ to 10²¹ per cm³ that give the coefficient the carriers' own sign, and leave the Fermi level within 0.5 eV of the gap.", "Doping only moves the Fermi level in the static crystal's bands, which is crude at 10²¹ per cm³. Phonon drag and polarons are left out, and whether the crystal can be so doped or so heated isn't calculated."], "caution": "Some of these results are doubtful; see the notes after them.", "structure": {"cell": {"a": 5.575, "b": 9.707, "c": 10.023, "beta": 104.26}, "sites": [["La", "2e", 0.1183, 0.25, 0.473], ["La", "2e", 0.1465, 0.25, 0.9951], ["P", "2e", 0.5623, 0.25, 0.344], ["P", "2e", 0.588, 0.25, 0.8557], ["P", "4f", 0.0848, 0.5337, 0.842], ["P", "4f", 0.1293, 0.5409, 0.361], ["P", "4f", 0.444, 0.5846, 0.8089], ["P", "4f", 0.4719, 0.5933, 0.3095]], "relaxed_in": "r²SCAN", "starting_structure": "a calculated one from the Materials Project"}, "values": {"net_doping_per_cm3": [1e+18, 1e+19, 1e+20, 1e+21], "seebeck_coefficient_microvolt_per_K": {"300 K": [-535, -347, -155, -30], "600 K": [-80, -282, -223, -64], "900 K": [-47, -95, -231, -94]}, "seebeck_coefficient_with_scattering_by_density_of_states_microvolt_per_K": {"300 K": [-507, -327, -136, 0], "600 K": [-50, -242, -188, -28], "900 K": [-46, -84, -190, -53]}, "seebeck_coefficient_by_axis_microvolt_per_K": {"best conducting": {"300 K": [-535, -343, -151, -35], "600 K": [-97, -306, -219, -70], "900 K": [-65, -116, -236, -100]}, "second": {"300 K": [-528, -348, -160, -37], "600 K": [32, -229, -234, -75], "900 K": [36, -17, -227, -105]}, "third": {"300 K": [-541, -358, -161, -5], "600 K": [-248, -303, -218, -26], "900 K": [-186, -200, -222, -54]}}, "conductivity_over_relaxation_time_1e18_per_ohm_m_s": {"300 K": [0.038, 0.38, 3.9, 34], "600 K": [0.36, 0.53, 3.8, 32], "900 K": [1.7, 1.8, 4.0, 30]}, "conductivity_over_relaxation_time_by_axis_1e18_per_ohm_m_s": {"best conducting": {"300 K": [0.06, 0.59, 6.0, 50], "600 K": [0.5, 0.77, 5.7, 48], "900 K": [2.3, 2.4, 5.8, 46]}, "second": {"300 K": [0.031, 0.3, 3.1, 35], "600 K": [0.38, 0.48, 3.3, 33], "900 K": [1.9, 1.9, 3.7, 31]}, "third": {"300 K": [0.024, 0.23, 2.5, 18], "600 K": [0.2, 0.34, 2.5, 16], "900 K": [0.83, 0.92, 2.4, 14]}}, "undoped_seebeck_coefficient_microvolt_per_K": {"300 K": null, "600 K": -42, "900 K": -42}, "undoped_seebeck_coefficient_with_scattering_by_density_of_states_microvolt_per_K": {"300 K": null, "600 K": -17, "900 K": -41}, "undoped_seebeck_coefficient_by_axis_microvolt_per_K": {"best conducting": {"300 K": null, "600 K": -54, "900 K": -59}, "second": {"300 K": 148, "600 K": 71, "900 K": 42}, "third": {"300 K": -364, "600 K": -241, "900 K": -185}}, "undoped_conductivity_over_relaxation_time_1e18_per_ohm_m_s": {"300 K": 0.0063, "600 K": 0.36, "900 K": 1.7}, "undoped_conductivity_over_relaxation_time_by_axis_1e18_per_ohm_m_s": {"best conducting": {"300 K": 0.0088, "600 K": 0.49, "900 K": 2.3}, "second": {"300 K": 0.0065, "600 K": 0.38, "900 K": 1.9}, "third": {"300 K": 0.0035, "600 K": 0.19, "900 K": 0.83}}, "undoped_carriers_of_each_sign_per_cm3": {"300 K": 8.3e+16, "600 K": 5e+18, "900 K": 2.6e+19}, "fermi_level_above_the_conduction_band_bottom_eV": {"300 K": [-0.1, -0.04, 0.04, 0.26], "600 K": [-0.16, -0.12, 0.0, 0.25], "900 K": [-0.16, -0.15, -0.05, 0.23]}, "conductivity_mass_in_electron_masses": {"300 K": [0.75, 0.75, 0.73, 0.83], "600 K": [0.74, 0.74, 0.74, 0.88], "900 K": [0.78, 0.78, 0.79, 0.93]}, "seebeck_mass_in_electron_masses": {"300 K": [1.5, 1.5, 1.4, 1.0], "600 K": [1.3, 1.3, 1.3, 1.1], "900 K": [1.2, 1.2, 1.2, 1.1]}, "highest_power_factor_over_relaxation_time_1e10_W_per_m_K2_s": {"300 K": 9.3, "600 K": 22, "900 K": 33}, "doping_at_that_power_factor_per_cm3": {"300 K": 1e+20, "600 K": 2e+20, "900 K": 4e+20}, "seebeck_coefficient_at_that_power_factor_microvolt_per_K": {"300 K": -150, "600 K": -154, "900 K": -155}, "gap_of_these_bands_eV": 0.31}, "ground_state": {"method": "r²SCAN", "program": "dft", "energy_above_hull_meV_per_atom": 0, "magnetic_order": "none"}, "notes_on_the_results": {"notes": ["The undoped crystal's own electrons and holes change the coefficient by 10 μV/K or more up to 10¹⁸ per cm³ at 300 K, up to 10¹⁹ at 600 K and up to 10²⁰ at 900 K, and the second set's often at heavier doping and lower temperature too. Those values hang on the gap, and on giving electrons and holes the same relaxation time. r²SCAN usually makes a gap too narrow. HSE06 gives these bands a gap of 0.61 eV.", "The bands have a gap of 0.31 eV, against a gap of 0.31 eV without spin–orbit coupling. r²SCAN puts empty f bands too low and filled ones too high, so these results would be unreliable if the narrow f bands of La lay near a band edge, which this calculation doesn't tell.", "Within 0.3 eV of their bottom, the conduction bands have minima at Γ (one valley) and at a point near k = (0.5, 0.17, 0) (2 valleys). Here k is in the reciprocal axes of the conventional cell. Valleys with a barrier of under 15 meV between them count as one. Where two bands cross, the interpolation can make the crossing look like a valley.", "The sums count the calculated bands' states within 1.2 eV of the band edges, with BoltzTraP2's limit on the Fermi function's argument (fd._FD_XMAX) set to 60. For the second set, our script finds the mean squared velocity at each energy in bins of 0.005 meV, on up to eight randomly shifted k-meshes.", "BoltzTraP2 interpolated the bands from 836 k-points that symmetry leaves distinct, and misses further points near the edges by about 1 meV. The crystal's lattice planes lie up to 9.7 Å apart, so each k-point near a band edge was put on a line of 12 across the zone, at right angles to those planes. As a check, the sums were repeated with lines of half as many, and with a Fourier series that is smoother from one line to the next, each time with other random shifts. That changes the given tables of Seebeck coefficients and conductivities by 4% or less, with a coefficient's size taken as at least 86 μV/K and at most 500. Any that it changes by over 5%, or doesn't give, is null, as is an axis's coefficient wherever its conductivity is. So is any mass or power factor that rests on one, or itself changes by over 10%, or whose best doping isn't settled.", "The remaining notes are on the crystal's structure and ground state.", "In r²SCAN, a gap as narrow as this crystal's is often half the real one, or less."]}, "run_times": {"this_property": ["r²SCAN+SOC single point with band energies, 5 runs (24 atoms, 45 k-points): from 68 s (bands at 29 k-points) to 12 min (bands at 246 k-points) on 16 vCPUs, summing to 25 min.", "BoltzTraP2, band interpolation and Boltzmann transport, 3 runs (24 atoms, 13 bands): from 6 s to 11 s (both of those: 836 irreducible k-points) on 4 vCPUs (Intel Xeon), summing to 26 s.", "BoltzTraP2, band interpolation and search for valleys (24 atoms, 13 bands, 350 irreducible k-points): 2 s on 4 vCPUs (AMD EPYC).", "Together these used 6.8 vCPU-hours."]}}